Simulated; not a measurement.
{"formula": "Zn3Ga3Sn", "space_group": "P6_3/mmc", "property": "plasma frequency and Fermi velocity", "method": {"name": "r²SCAN", "program": "The DFT code and BoltzTraP2 26.3.1", "known_error": "In our tests on 28 metals, its plasma frequencies missed the measured ones by 13% in the median and were mostly too high, most of all in the magnets Fe and FeSn, at 1.7 and 2.6 times the measured."}, "notes": ["BoltzTraP2 interpolated the bands from 2916 irreducible k-points. The sums over the Fermi surface are at 300 K, without spin–orbit coupling. The plasma frequency is Drude's, unscreened. All electrons are taken to have one mean free path λ, which isn't calculated. Correlations that make electrons heavier are left out.", "The remaining notes are on the crystal's structure and ground state.", "r²SCAN puts grey tin, the reference for Sn, about 0.1 eV per atom too far below white tin, the metal (against the real difference in Mehl et al., arXiv:2010.07168). So a metal's formation energy can be about 0.1 eV too high for each Sn atom, as our fit to measured intermetallics also finds, with a wide scatter. That changes its energy above the hull only where elemental Sn is a competing phase."], "structure": {"cell": {"a": 7.844, "c": 4.848}, "sites": [["Zn", "6h", 0.5452, 0.0904, 0.25], ["Ga", "6h", 0.8865, 0.773, 0.25], ["Sn", "2c", "1/3", "2/3", 0.25]], "relaxed_in": "r²SCAN", "starting_structure": "a calculated one from the Alexandria database"}, "values": {"plasma_frequency_eV": 6.89, "rms_fermi_velocity_1e5_m_per_s": 9.95, "resistivity_times_mean_free_path_1e-16_ohm_m2": 11.1, "lowest_plasma_frequency_eV": 6.35, "highest_plasma_frequency_eV": 7.86, "resistivity_times_mean_free_path_along_best_axis_1e-16_ohm_m2": 8.89, "resistivity_times_mean_free_path_along_worst_axis_1e-16_ohm_m2": 12.7}, "ground_state": {"method": "r²SCAN", "program": "dft", "energy_above_hull_meV_per_atom": 129, "magnetic_order": "none"}, "notes_on_the_results": {"notes": ["The plasma frequency is 6.35 eV in the ab plane and 7.86 along c, with a root mean square of 6.89. On their own k-mesh, these sums have 0.34 states per eV and atom at the Fermi level.", "The resistivity times λ is 12.7 × 10⁻¹⁶ Ω m² in the ab plane and 8.89 along c, with a harmonic mean of 11.1."]}, "run_times": {"this_property": ["r²SCAN single point with band energies (14 atoms, 200 k-points, bands at 42 k-points): 19 s on 4 vCPUs (AMD EPYC).", "r²SCAN single point with band energies, 11 runs (14 atoms, 200 k-points): from 11 s (bands at 96 k-points) to 58 s (bands at 1,458 k-points) on 16 vCPUs, summing to 5.8 min.", "BoltzTraP2, band interpolation and Boltzmann transport, 6 runs (14 atoms, 8 bands): from 18 s (96 irreducible k-points) to 2.0 min (2,916 irreducible k-points) on 4 vCPUs (AMD EPYC), summing to 4.0 min.", "Together these used 1.8 vCPU-hours."]}}